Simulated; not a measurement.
{"series": "Exchange of hydroxide, oxide or water for C₄H₆O₅, to give Ta(V) with 1 × L-malate, at a net charge of q", "what_changes": "the net charge q, by protons", "about": "These values are gathered from the members' own records, and the series may have further members that aren't given here. A pair of members is compared in the methods that have both. The methods disagree on it if two put it in opposite orders, each by more than any stated margin, and it's otherwise too close to tell if one is within that margin. Signs are counted likewise. A percentage is null where the mean size is within the margin. Agreement between methods doesn't show that they're right.", "quantities": [{"quantity": "log₁₀ K of exchange, with 12 outer waters", "methods_and_checks": ["Single points in def2-TZVPD and SMD water, with any CCSD(T) in a local approximation (DLPNO) and near its basis limit, on B3LYP-D4's structures and vibrations of the lowest forms that a learned potential proposed, at 25 °C. Any CCSD(T) has ωB97M-V's outer waters. All methods share their arrangements, which scatter by about 6 kJ/mol a solute, so small differences between members may be chance. We found too few measured constants of this sort to check it. As a rough guide, this is the check of our binding constants. Against 553 binding constants that were measured, or follow from measured constants, ωB97M-V's values with 12 outer waters were 2.5 powers of ten off on average (50% of their mean size), with a mean error of +1.8.", "The local approximation can err more for a metal's oxo ions than for other species. On seven such reactions it was within 0.04 eV of canonical CCSD(T) for four, and off by 1.0, 2.2 and 2.3 powers of ten for the rest, the last being for HMnO₄'s pKa with no outer waters, which it puts at −2.0 against the canonical −4.3 (about 50% off)."], "members": [{"member": "q = 0", "note": "[TaO(OH)₃(H₂O)₂] + C₄H₆O₅ ⇌ [Ta(C₄H₄O₅)(OH)₃(H₂O)] + 2 H₂O.", "ωB97M-V": 5.3, "PBE0-D3(BJ)": 7.7, "r²SCAN-D4": 5.1}, {"member": "q = −1", "note": "[TaO(OH)₄(H₂O)]⁻ + C₄H₆O₅ ⇌ [Ta(C₄H₃O₅)(OH)₃]⁻ + 3 H₂O.", "ωB97M-V": 11.7, "PBE0-D3(BJ)": 14.8, "r²SCAN-D4": 12.3}]}, {"quantity": "log₁₀ K of exchange, with no outer waters", "methods_and_checks": ["Single points in def2-TZVPD and SMD water, with any CCSD(T) in a local approximation (DLPNO) and near its basis limit, on B3LYP-D4's structures and vibrations of the lowest forms that a learned potential proposed, at 25 °C. Each species' form was chosen by ωB97M-V, allowing for outer waters, and so needn't be its lowest without them, or in another method. We found too few measured constants of this sort to check it. As a rough guide, this is the check of our binding constants. Against 553 binding constants that were measured, or follow from measured constants, ωB97M-V's values with no outer waters were 9.3 powers of ten off on average (185% of their mean size), with a mean error of +9.3.", "The local approximation can err more for a metal's oxo ions than for other species. On seven such reactions it was within 0.04 eV of canonical CCSD(T) for four, and off by 1.0, 2.2 and 2.3 powers of ten for the rest, the last being for HMnO₄'s pKa with no outer waters, which it puts at −2.0 against the canonical −4.3 (about 50% off)."], "members": [{"member": "q = 0", "note": "[TaO(OH)₃(H₂O)₂] + C₄H₆O₅ ⇌ [Ta(C₄H₄O₅)(OH)₃(H₂O)] + 2 H₂O.", "ωB97M-V": 10.8, "PBE0-D3(BJ)": 11.4, "r²SCAN-D4": 11.0, "LC-ωPBE-D3(BJ)": 11.9}, {"member": "q = −1", "note": "[TaO(OH)₄(H₂O)]⁻ + C₄H₆O₅ ⇌ [Ta(C₄H₃O₅)(OH)₃]⁻ + 3 H₂O.", "ωB97M-V": 17.8, "PBE0-D3(BJ)": 18.9, "r²SCAN-D4": 18.1, "LC-ωPBE-D3(BJ)": 19.7}]}, {"quantity": "the product's shortest bond from the centre to that ligand, in Å", "methods_and_checks": ["B3LYP-D4 in C-PCM water, with no outer waters. Each species' form was chosen by ωB97M-V, allowing for outer waters, and so needn't be its lowest without them, or in another method."], "members": [{"member": "q = 0", "note": "In [Ta(C₄H₄O₅)(OH)₃(H₂O)].", "B3LYP-D4": 1.953}, {"member": "q = −1", "note": "In [Ta(C₄H₃O₅)(OH)₃]⁻.", "B3LYP-D4": 1.97}]}]}